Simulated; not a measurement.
{"material": "amorphous Ta₅₅Al₃₄Ba₁₁ oxide", "family": "optical oxide films and glasses", "design": {"base": "Ta", "second": "Ba", "second_percent": 11, "third": "Al", "third_percent": 34, "fourth": null, "fourth_percent": 0}, "nominal_atomic_percent": {"Al": 11.35, "Ba": 3.67, "O": 66.61, "Ta": 18.36}, "method": "One cell of this glass, which learned potentials quenched from the melt and DFT then relaxed. One cell's values scatter about the glass's. Springs kept the hot anions from pairing. So fast a quench leaves more disorder than a real glass has, and the composition may really crystallise or unmix. VASP then calculated the cells in r²SCAN+rVV10 at one k-point, without spin. A cell counts as relaxed if no force is over 0.15 eV/Å. A learned potential proposes how the ions follow a strain or a field, and directions in which it slides are pinned. That can leave one cell's modulus a fifth too high. The moduli are Voigt's averages, an upper bound. Neighbours are counted within 1.32 times the cation's usual distance to its three nearest anions, and their means are over the cations. The mean bond length averages each kind of bond's median. The formation energy is from the elements' crystals and molecules, whose runs had their own cutoff and k-meshes, with no correction. The electrons' responses are plain r²SCAN's. The spectrum is of independent electrons on a finer mesh, with the empty bands raised by HSE06's shift. Tauc's line is fitted where α is 30,000 to 200,000 per cm, and no gap is given where it ends well below the cells' lowest transitions. The index is at 633 nm, from ε∞ in a finite field, with that spectrum's dispersion.", "check_against_measurements": {"summary": "Against measurements on dense films and bulk glasses of oxides and oxynitrides, this method's mean error, and its root-mean-square error in a change, were: density 1% low and 5% (45 cases); Young's modulus 18% low and 21% (29 cases); index 1% high and 3% (34 cases); dielectric constant κ 3% low and 37% (76 cases); Tauc gap 13% low and 23% (31 cases, and 1 with no value). Over amorphous materials of all sorts, they were 1% high and 2% for 50 bond lengths, and 1% high and 13% for 53 coordination numbers. No formation energy or thermal conductivity was compared.", "properties": {"density": {"bar": "met", "least_change_taken_as_resolved": "12%"}, "Young's modulus": {"bar": "missed, with an error in a change of 21% (23% among films), against a bar of 11% and 64% for predicting no change", "least_change_taken_as_resolved": "26%"}, "refractive index": {"bar": "missed, with an error in a change of 4.1% among films, against a bar of 3.5% and 19% for predicting no change", "least_change_taken_as_resolved": "7%"}, "dielectric constant κ": {"bar": "missed, with an error in a change of 37% (45% among films), against a bar of 15% and 90% for predicting no change", "least_change_taken_as_resolved": "57%"}, "Tauc gap": {"bar": "missed, with an error in a change of 23%, against a bar of 9% and 39% for predicting no change", "least_change_taken_as_resolved": "26%"}, "mean bond length": {"bar": "missed, with an error in a change of 2.7% among films, against a bar of 2% and 22% for predicting no change", "least_change_taken_as_resolved": "4%"}, "mean coordination number": {"bar": "missed, with an error in a change of 13% (15% among films), against a bar of 10% and 69% for predicting no change", "least_change_taken_as_resolved": "17%"}}}, "atoms_in_the_cell": {"Al": 12, "Ba": 3, "O": 66, "Ta": 18}, "density_g_per_cm3": 6.509, "youngs_modulus_gpa": 111.189, "mean_coordination": 5.636, "mean_bond_length_angstrom": 2.046, "formation_energy_ev_per_atom": -3.14, "bulk_modulus_gpa": 88.829, "shear_modulus_gpa": 43.05, "failures": [], "structure_from_the_learned_potential": {"cubic_cell_side_angstrom": 10.939, "positions_angstrom": {"Al": [[4.452, 2.784, 6.466], [3.485, 9.29, 10.183], [3.658, 0.215, 4.994], [8.253, 2.753, 10.592], [2.713, 5.743, 3.17], [7.651, 6.403, 2.665], [1.726, 7.993, 1.549], [0.931, 4.795, 5.725], [3.512, 6.264, 10.923], [4.412, 2.759, 3.363], [2.584, 9.435, 6.925], [2.535, 4.019, 1.087]], "Ba": [[10.307, 5.624, 10.847], [6.139, 0.384, 0.819], [0.112, 7.922, 4.871]], "O": [[5.186, 6.389, 10.161], [3.449, 10.127, 3.574], [2.118, 3.31, 10.324], [5.966, 2.418, 7.218], [5.006, 7.393, 6.205], [4.161, 4.554, 0.468], [1.117, 3.06, 5.477], [2.004, 5.345, 6.946], [1.255, 1.129, 0.564], [8.612, 7.844, 3.116], [0.78, 3.195, 8.224], [10.147, 10.064, 10.759], [8.695, 2.982, 7.551], [2.375, 5.779, 9.618], [0.832, 3.63, 1.636], [8.254, 7.152, 10.172], [7.927, 2.41, 1.32], [2.943, 2.506, 7.337], [3.72, 9.192, 8.31], [3.584, 10.689, 0.355], [8.478, 7.387, 6.258], [10.844, 7.768, 1.425], [4.336, 9.829, 5.96], [1.718, 9.467, 9.835], [3.108, 7.935, 0.376], [4.434, 4.266, 5.548], [4.392, 4.321, 8.413], [4.314, 1.813, 4.928], [10.715, 0.928, 5.725], [7.345, 4.215, 10.159], [7.656, 1.287, 3.696], [6.157, 10.86, 8.21], [6.77, 5.216, 6.838], [7.763, 9.141, 0.859], [10.23, 5.236, 5.851], [5.827, 8.656, 3.92], [4.232, 6.329, 3.981], [9.148, 9.409, 8.162], [6.955, 6.328, 4.318], [10.574, 7.601, 9.119], [0.502, 0.767, 8.593], [2.264, 5.829, 1.375], [8.091, 3.798, 4.934], [5.986, 3.503, 3.136], [5.301, 2.373, 10.282], [9.118, 5.674, 8.182], [8.21, 0.754, 6.195], [4.095, 1.469, 2.224], [8.984, 9.653, 4.835], [9.963, 2.439, 3.551], [7.932, 1.386, 9.561], [6.465, 6.843, 1.483], [8.479, 4.907, 2.34], [2.533, 8.177, 5.672], [6.811, 9.441, 6.162], [10.022, 2.933, 10.468], [2.333, 0.255, 6.224], [9.724, 10.622, 2.695], [2.398, 7.598, 3.17], [1.475, 9.706, 1.915], [3.1, 3.885, 2.874], [0.855, 9.317, 7.263], [1.237, 5.148, 4.027], [1.658, 1.433, 3.283], [6.727, 7.936, 8.43], [5.35, 9.11, 10.354]], "Ta": [[5.554, 5.757, 5.51], [0.79, 3.042, 3.398], [0.648, 2.079, 10.042], [2.468, 4.344, 8.433], [0.08, 9.438, 9.008], [5.457, 4.111, 10.02], [7.825, 3.225, 3.082], [8.607, 4.582, 6.641], [9.182, 0.579, 4.483], [3.946, 8.298, 4.386], [5.602, 9.233, 7.574], [6.52, 7.675, 10.752], [7.412, 1.41, 7.729], [9.561, 9.28, 1.397], [2.554, 0.265, 1.812], [7.558, 8.347, 4.819], [1.109, 1.619, 6.846], [8.704, 7.575, 8.265]]}}, "structure_relaxed_by_dft": {"cubic_cell_side_angstrom": 10.88, "positions_angstrom": {"Al": [[4.438, 2.812, 6.506], [3.438, 9.234, 10.12], [3.698, 0.211, 5.017], [8.207, 2.738, 10.516], [2.714, 5.719, 3.138], [7.593, 6.401, 2.627], [1.729, 7.993, 1.529], [0.937, 4.778, 5.668], [3.53, 6.223, 10.875], [4.4, 2.782, 3.423], [2.526, 9.384, 6.86], [2.552, 3.973, 1.079]], "Ba": [[10.318, 5.565, 10.817], [6.114, 0.417, 0.769], [0.082, 7.837, 4.777]], "O": [[5.168, 6.331, 10.071], [3.467, 10.082, 3.585], [2.109, 3.336, 10.243], [5.973, 2.456, 7.224], [4.946, 7.311, 6.205], [4.172, 4.502, 0.457], [1.152, 3.054, 5.42], [1.983, 5.36, 6.886], [1.338, 1.136, 0.552], [8.563, 7.851, 3.006], [0.748, 3.193, 8.166], [10.046, 9.995, 10.719], [8.697, 2.905, 7.523], [2.395, 5.798, 9.549], [0.83, 3.608, 1.595], [8.269, 7.076, 10.175], [7.832, 2.433, 1.297], [2.912, 2.482, 7.332], [3.589, 9.1, 8.269], [3.627, 10.592, 0.381], [8.518, 7.311, 6.228], [10.805, 7.733, 1.407], [4.317, 9.745, 5.988], [1.67, 9.416, 9.87], [3.154, 7.899, 0.406], [4.382, 4.23, 5.488], [4.368, 4.306, 8.273], [4.34, 1.807, 4.964], [10.62, 0.965, 5.68], [7.324, 4.194, 10.049], [7.562, 1.294, 3.65], [6.047, 10.823, 8.141], [6.74, 5.189, 6.827], [7.628, 9.107, 0.789], [10.172, 5.178, 5.804], [5.804, 8.651, 3.929], [4.243, 6.295, 3.939], [9.062, 9.366, 8.178], [6.95, 6.345, 4.3], [10.554, 7.541, 9.047], [0.503, 0.759, 8.554], [2.28, 5.784, 1.352], [8.033, 3.772, 4.927], [5.941, 3.579, 3.154], [5.249, 2.367, 10.149], [9.12, 5.586, 8.187], [8.105, 0.724, 6.131], [4.101, 1.498, 2.252], [8.934, 9.598, 4.818], [9.873, 2.445, 3.509], [7.888, 1.331, 9.542], [6.391, 6.792, 1.441], [8.454, 4.916, 2.329], [2.485, 8.121, 5.627], [6.78, 9.27, 6.269], [9.96, 2.911, 10.435], [2.304, 0.252, 6.162], [9.615, 10.564, 2.655], [2.409, 7.563, 3.136], [1.466, 9.679, 1.955], [3.068, 3.861, 2.882], [0.811, 9.289, 7.226], [1.213, 5.162, 3.976], [1.623, 1.417, 3.26], [6.733, 7.782, 8.419], [5.318, 9.052, 10.023]], "Ta": [[5.534, 5.704, 5.475], [0.777, 3.037, 3.365], [0.653, 2.076, 9.996], [2.439, 4.355, 8.376], [0.056, 9.401, 8.978], [5.441, 4.115, 9.899], [7.777, 3.238, 3.06], [8.576, 4.527, 6.639], [9.096, 0.594, 4.444], [3.922, 8.248, 4.377], [5.512, 9.124, 7.692], [6.529, 7.642, 10.65], [7.367, 1.365, 7.706], [9.446, 9.184, 1.41], [2.588, 0.271, 1.833], [7.506, 8.326, 4.844], [1.091, 1.621, 6.809], [8.696, 7.493, 8.214]]}}, "run_times": ["melt and quench on the learned potential PET-MAD-S 1.6 (with VASP's single points, to correct its pressure), 6 runs (99 to 102 atoms): 6,246 to 14,477 s each on 4 vCPUs (AMD EPYC).", "r²SCAN+rVV10 relaxation in VASP, 6 runs (99 to 102 atoms): 476 to 2,094 s each on 16 vCPUs (AMD EPYC, Intel Xeon).", "r²SCAN response to a field in VASP, 4 runs (99 to 102 atoms): 2,259 to 3,225 s each on 16 vCPUs (AMD EPYC).", "r²SCAN+rVV10 force constants in VASP, 4 runs (99 to 102 atoms): 674 to 1,006 s each on 16 vCPUs (AMD EPYC, Intel Xeon).", "r²SCAN+rVV10 elastic constants in VASP, 6 runs (99 to 102 atoms): 828 to 1,656 s each on 16 vCPUs (AMD EPYC, Intel Xeon).", "HSE06 levels in VASP, 4 runs (99 to 102 atoms): 289 to 474 s each on 16 vCPUs (AMD EPYC, Intel Xeon).", "r²SCAN optical spectrum in VASP, 4 runs (99 to 102 atoms): 721 to 909 s each on 16 vCPUs (AMD EPYC, Intel Xeon)."]}